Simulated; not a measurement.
{"step": "the O vacancy + H₂ → 2 H on its cations", "site": "a vacancy of O", "place": "2.8 Å into the amorphous In₃GaZn₂O₈ from interface 2, amorphous In₃GaZn₂O₈ over amorphous HfO₂", "stack": "amorphous HfO₂ on amorphous In₃GaZn₂O₈", "series": ["the reactions of one O vacancy (at O102, a vacancy of O) in a stack of amorphous HfO₂ on amorphous In₃GaZn₂O₈, by the reagent", "the step the O vacancy + H₂ → 2 H on its cations, at the O vacancy of amorphous In₃GaZn₂O₈ in a stack of amorphous HfO₂ on amorphous In₃GaZn₂O₈, by its depth at interface 2, amorphous In₃GaZn₂O₈ over amorphous HfO₂", "the O vacancy + H₂ → 2 H on its cations, at the vacancy that O102 leaves in a stack of amorphous HfO₂ on amorphous InGa₃Zn₂O₈, and in stacks made from the same glass, by the channel's share of In among In and Ga"], "model": "The clean cell has 260 atoms and is 11.0 × 11.0 Å in the plane. It repeats 14 Å of amorphous In₃GaZn₂O₈ and 12 Å of amorphous HfO₂, with no vacuum. The periodic stack has 14 Å of amorphous In₃GaZn₂O₈ and 12 Å of amorphous HfO₂, with two abrupt interfaces and no hydrogen. Both glasses were melted and quenched together, with walls to keep their cations from mixing, on the learned potential NEP89, and then annealed on the learned potential PET-MAD, while a restraint kept the layers from polarising along the normal. This one was chosen from 8 that r²SCAN relaxed, by their energies, gaps, built-in fields and odd coordinations. It was quenched as InGaZnO₄, and In then replaced half of the Ga, evenly in depth and on the sites with more neighbours. r²SCAN aged it by keeping whichever of 812 local disturbances lowered it, and relaxed its atoms and its period at a fixed area. The glass rearranged on that replacement, with atoms moving by up to 2.3 Å, so a site may have other neighbours than in the InGaZnO₄ stack. The disorder of so small a cell leaves a built-in field of about 0.4 V/nm in the amorphous In₃GaZn₂O₈, in r²SCAN. It is one model of many possible local structures.", "method": "Plane-wave PAW DFT in our DFT code, with waves that fade out about a cutoff of 510 eV and end at 561, the one k-point (¼, ¼, ¼) and 0.01 eV of Gaussian smearing. A model of springs sketched routes for this step, with its possible partners and the sides from which they meet. A learned potential followed those, and proposed 2 routes. The meta-GGA r²SCAN took a single point at each one's top, and relaxed the ends of each, with all atoms free in a fixed lattice. It ran a climbing-image nudged elastic band of five inner images on 2 of them, and the one with about the lowest top is given, with a preference for the named bonds and for low ends. The screened hybrid HSE06 then relaxed that route's ends and band again. The values in the double range-separated hybrid HISS are single points on HSE06's structures. The values in r²SCAN+rVV10 and the GGA RPBE are single points on r²SCAN's structures. The periodic images of each stage's fitted dipole are removed by this study's own model of layered dielectrics. Every functional's start, top and end were solved with a search for lower electronic states. This is one step at one site of one model, and another mechanism can be lower. The energies have no vibrations, tunnelling or temperature.", "known_errors": "Against 10 measured activation energies of H₂'s reaction with dangling bonds and of the H's loss, with zero-point terms, HSE06 was 0.35 eV off on average (16% of their size). That missed our marks, but beat predicting no change between like cases. The others' mean misses were: HISS 0.36 eV (17%), r²SCAN 0.39 eV (18%). At the Si and Ge of a channel, its barriers counted from H₂ in the gas were on average 0.33 eV too low (21%), and its energies to free an H atom 0.48 eV too high (18%). Some of the measured barriers count from H₂ dissolved in the oxide, which could move that first error by 0.1 eV (6%) either way. Those are all in Si, SiGe, SiC or SiO₂, and no other material's, passivant's or step's energy was checked. In 162 cases drawn at random, a wider search from another seed found a top over 0.1 eV lower in r²SCAN for 11, by up to 1.05 eV (65% of its barrier). In 124 cases, VASP's r²SCAN barrier on the same structures differed by 0.01 eV on average (0.9%). A site alone was relaxed once from the clean stack's structure, with no search for lower forms. ", "notes": ["The two paths differ in whether In27–O207, Zn49–O99, In13–O231, In27–O240, In32–O233, In36–O181, In36–O222 and Zn53–O99 change, so some of the functionals' spread may come from that."], "conventions": "The reaction energy is the end's less the start's. Each is this route's own local minimum, with the reactants or the products side by side, and their lowest form can lie well under it. Atoms keep their numbers in the clean stack, but for added ones and the site's own H, which follow those, and z runs across the layers. Each near atom is given in one periodic image, so a bond may cross the cell's edge. An IAO charge is an atom's charge in our DFT code's intrinsic atomic orbitals.", "bonds_in_HSE06": {"broken": ["In13–In36", "In27–O207", "H261–H262"], "formed": ["In13–O231", "In13–H261", "In27–O240", "In32–O233", "In36–O181", "In36–O222", "In36–H262", "Zn52–H262"]}, "barrier_eV": {"HSE06": 0.68, "HISS": 0.7, "r²SCAN": 0.64, "r²SCAN+rVV10": 0.65, "RPBE": 0.74}, "reverse_barrier_eV": {"HSE06": 1.13, "r²SCAN": 1.16, "r²SCAN+rVV10": 1.16, "RPBE": 1.15}, "reaction_energy_eV": {"HSE06": -0.45, "HISS": -0.5, "r²SCAN": -0.53, "r²SCAN+rVV10": -0.51, "RPBE": -0.41}, "eV over the neutral site alone and H₂ in the gas": {"start": {"HSE06": 0.72, "HISS": 0.59, "r²SCAN": 0.67, "r²SCAN+rVV10": 0.55, "RPBE": 1.26}, "end": {"HSE06": 0.26, "HISS": 0.09, "r²SCAN": 0.14, "r²SCAN+rVV10": 0.04, "RPBE": 0.85}}, "agreement_of_the_functionals": {"spread_of_the_barrier": "0.10 eV, or 15% of HSE06's barrier", "all_give_the_reaction_energy_one_sign": true}, "paths": {"HSE06": {"distance_along_it_angstrom": [0.0, 0.77, 1.96, 3.0, 3.87, 4.32, 5.64], "uncorrected_energy_eV": [0.0, 0.02, 0.21, 0.68, -0.23, -0.32, -0.46], "lengths_angstrom": {"In13–In36": [2.85, 2.86, 2.89, 3.04, 3.2, 3.18, 3.3], "In13–O231": [2.59, 2.4, 2.28, 2.22, 2.3, 2.38, 2.24], "In13–H261": [2.75, 2.87, 2.64, 2.44, 2.29, 2.12, 1.91], "In27–O207": [2.25, 2.9, 2.95, 2.94, 2.9, 2.9, 3.0], "In27–O240": [2.76, 2.22, 2.18, 2.21, 2.27, 2.25, 2.2], "In32–O233": [2.83, 2.64, 2.71, 2.75, 2.74, 2.72, 2.45], "In36–O181": [2.61, 2.61, 2.73, 2.69, 2.54, 2.44, 2.28], "In36–O222": [2.84, 2.69, 2.65, 2.62, 2.59, 2.53, 2.38], "In36–H261": [4.25, 4.31, 3.72, 3.19, 3.64, 3.73, 3.47], "In36–H262": [3.88, 3.71, 2.96, 2.2, 1.78, 1.82], "In39–H261": [2.18, 2.2, 2.19, 1.88, 1.77, 1.8, 1.9], "Zn52–H262": [3.18, 3.21, 3.13, 3.19, 3.22, 2.99, 1.71], "H261–H262": [0.76, 0.76, 0.77, 1.02, 1.97, 2.15, 2.26]}}, "r²SCAN": {"distance_along_it_angstrom": [0.0, 0.74, 1.49, 2.4, 3.46, 4.42, 5.35], "uncorrected_energy_eV": [0.0, 0.09, 0.25, 0.63, -0.33, -0.45, -0.53], "lengths_angstrom": {"In13–In36": [2.88, 2.9, 2.94, 3.07, 3.21, 3.2, 3.32], "In13–H261": [2.71, 2.77, 2.61, 2.43, 2.13, 1.97, 1.9], "In36–H261": [4.18, 4.07, 3.65, 3.2, 3.7, 3.61, 3.45], "In36–H262": [3.88, 3.33, 2.88, 2.22, 1.81, 2.03, 2.0], "In39–H261": [2.19, 2.2, 2.15, 1.86, 1.8, 1.84, 1.9], "Zn49–O99": [2.13, 2.15, 2.15, 2.16, 2.16, 2.16, 2.88], "Zn52–H262": [3.16, 3.17, 3.1, 3.1, 2.99, 1.92, 1.67], "Zn53–O99": [2.44, 2.44, 2.41, 2.36, 2.34, 2.32, 2.13], "H261–H262": [0.76, 0.76, 0.77, 1.02, 2.11, 2.25, 2.26]}}}, "hydrogen's_vibrations_in_r²SCAN": {"moving_atoms_with_all_others_held": ["H261", "H262"], "harmonic_modes_per_cm": {"start": [254, 474, 548, 802, 969, 4069], "top": ["749i", 579, 865, 1027, 1256, 1365], "end": [510, 725, 784, 993, 1442, 1511], "H₂ in the gas": [4437]}, "zero_point_energy_to_add_eV": {"barrier": {"H": -0.126, "D": -0.089}, "top_over_H₂_in_the_gas": {"H": 0.04, "D": 0.03}, "reverse_barrier": {"H": -0.054, "D": -0.038}, "reaction_energy": {"H": -0.071, "D": -0.051}}}, "rates": {"about": "Estimates as (kT/h) exp(−barrier/kT), with any zero-point term above, and with no entropy or tunnelling. They are for atoms that already lie as at that end, so the supply of a reactant isn't in them. A barrier under 0.15 eV has none, nor has a path with no top between its ends, or an end that is held or that lies over a dip. The isotope ratio is from the harmonic partition functions of the modes above. An error of 0.1 eV is a factor of 18 at 125 °C, and of 6 at 400 °C.", "forward at 125 °C": {"log10_per_second": {"HSE06": 5.9, "HISS": 5.7, "r²SCAN": 6.4, "r²SCAN+rVV10": 6.3, "RPBE": 5.1}, "spread_in_decades": 1.3, "rate_over_that_with_D_for_every_moving_H": 4.2}, "forward at 400 °C": {"log10_per_second": {"HSE06": 9.0, "HISS": 8.8, "r²SCAN": 9.3, "r²SCAN+rVV10": 9.2, "RPBE": 8.6}, "spread_in_decades": 0.7, "rate_over_that_with_D_for_every_moving_H": 2.7}, "reverse at 125 °C": {"log10_per_second": {"HSE06": -0.7, "HISS": -1.6, "r²SCAN": -1.1, "r²SCAN+rVV10": -1.1, "RPBE": -1.0}, "spread_in_decades": 0.9, "rate_over_that_with_D_for_every_moving_H": 1.8}, "reverse at 400 °C": {"log10_per_second": {"HSE06": 5.1, "HISS": 4.6, "r²SCAN": 4.9, "r²SCAN+rVV10": 4.9, "RPBE": 4.9}, "spread_in_decades": 0.5, "rate_over_that_with_D_for_every_moving_H": 1.6}}, "electrons_in_HSE06": {"gap of amorphous In₃GaZn₂O₈, eV": 2.26, "start": {"iao_charges": {"H261": 0.04, "H262": 0.03, "Zn52": 1.47, "In13": 0.83, "In36": 0.82, "In39": 1.15}, "localised orbitals over the valence edge of amorphous In₃GaZn₂O₈": [{"eV": 1.54, "spin": "both", "filling": 1.0, "largest_shares": {"In36": 0.22, "In13": 0.18, "O220": 0.09, "O222": 0.07}}]}, "top": {"iao_charges": {"H261": -0.14, "H262": 0.02, "Zn52": 1.47, "In13": 1.04, "In36": 0.83, "In39": 1.03}, "localised orbitals over the valence edge of amorphous In₃GaZn₂O₈": [{"eV": 1.8, "spin": "both", "filling": 1.0, "largest_shares": {"H261": 0.17, "In36": 0.16, "H262": 0.16, "O220": 0.07}}]}, "end": {"iao_charges": {"H261": -0.23, "H262": -0.38, "Zn52": 1.47, "In13": 1.03, "In36": 1.12, "In39": 1.07}, "localised orbitals over the valence edge of amorphous In₃GaZn₂O₈": [{"eV": 0.2, "spin": "both", "filling": 1.0, "largest_shares": {"H262": 0.19, "O220": 0.14, "H261": 0.11, "Zn52": 0.04}}]}}, "ends_in_HSE06": {"start": [{"atom": "H261", "bonds_angstrom": {"H262": 0.761}}, {"atom": "H262", "bonds_angstrom": {"H261": 0.761}}, {"atom": "Zn52", "bonds_angstrom": {"O96": 1.842, "O215": 1.864, "O124": 1.97}, "bond_angles_degrees": [89.0, 125.7, 145.1]}, {"atom": "In13", "bonds_angstrom": {"O110": 2.135, "O206": 2.169, "O222": 2.21, "O107": 2.22, "In36": 2.853}}, {"atom": "In36", "bonds_angstrom": {"O220": 2.079, "O69": 2.136, "O240": 2.229, "In13": 2.853}, "bond_angles_degrees": [83.6, 91.0, 98.3, 100.4, 130.7, 142.0]}, {"atom": "In39", "bonds_angstrom": {"O61": 2.094, "O70": 2.102, "O125": 2.109, "O181": 2.154, "O225": 2.17}}], "end": [{"atom": "H261", "bonds_angstrom": {"In39": 1.898, "In13": 1.914}, "bond_angles_degrees": [153.2]}, {"atom": "H262", "bonds_angstrom": {"Zn52": 1.71, "In36": 2.008}, "bond_angles_degrees": [151.6]}, {"atom": "Zn52", "bonds_angstrom": {"H262": 1.71, "O96": 1.929, "O215": 1.94, "O124": 2.034}, "bond_angles_degrees": [86.1, 104.7, 108.5, 112.3, 114.9, 126.0]}, {"atom": "In13", "bonds_angstrom": {"H261": 1.914, "O110": 2.071, "O222": 2.195, "O206": 2.206, "O107": 2.219, "O231": 2.237}}, {"atom": "In36", "bonds_angstrom": {"H262": 2.008, "O220": 2.028, "O69": 2.074, "O181": 2.279, "O240": 2.329, "O222": 2.384}}, {"atom": "In39", "bonds_angstrom": {"H261": 1.898, "O125": 2.11, "O70": 2.161, "O225": 2.168, "O61": 2.211, "O181": 2.374}}]}, "near_atoms_in_HSE06_angstrom": {"start": {"H262": [-1.18, -0.38], "H261": [-0.97, -0.16, -1.89], "In13": [-0.31, 1.68, 0.03], "In36": [1.56, 0.11, 1.51], "In39": [0.47, -1.78, -1.77], "O181": [2.19, -0.93, -0.8], "O107": [1.13, 1.97, -1.63], "O70": [-0.14, -2.83, -0.06], "O96": [-2.84, -1.02, -0.08], "O110": [-2.11, 1.98, -1.08], "Zn52": [-2.29, -1.13, 1.68], "O206": [-1.42, 2.28, 1.8], "O220": [0.45, 0.36, 3.25], "O222": [1.16, 2.9, 1.15], "O225": [1.28, -0.29, -3.13], "Zn50": [-2.13, -2.89, -0.38], "O240": [2.27, -1.98, 1.78], "Zn49": [-3.58, 0.85, -0.57], "In37": [0.52, -3.09], "Ga18": [-1.25, 1.28, 3.4], "O125": [-2.49, -2.7], "Ga10": [2.41, 3.08, -0.15], "O124": [-1.44, -2.69, 2.52], "Zn53": [-2.3, 1.54, -2.95], "O204": [0.13, -3.86], "O215": [-2.31, -0.29, 3.34], "In27": [3.55, -2.48, -0.62], "O231": [-0.38, 4.06, -1.0], "O69": [3.49, 0.61, 2.29], "O61": [1.65, -2.87, -3.12], "Zn44": [-2.34, 4.02, -1.06], "In32": [0.24, -4.93, -0.69], "O233": [2.25, 4.28, -1.56], "O103": [-3.59, -3.58, 1.01], "In14": [-1.76, -2.0, 4.61], "O207": [4.12, -3.11, -2.7]}, "top, those over 0.1 Å from the start": {"H262": [0.0, 0.0, 0.0], "H261": [-0.54, -0.31, -0.8], "In13": [-0.37, 2.02, -0.09], "In36": [1.55, 0.3, 1.53], "In39": [0.37, -1.61, -1.8], "Zn52": [-2.4, -1.28, 1.66], "O225": [1.35, -0.21, -3.14], "Zn50": [-2.1, -2.77, -0.63], "In27": [3.34, -2.4, -0.19], "O61": [1.52, -2.8, -3.11], "O233": [2.2, 4.36, -1.5], "O207": [4.02, -3.18, -2.95]}, "end, those over 0.1 Å from the start": {"H262": [-0.2, -0.39, 1.11], "H261": [-0.55, 0.1, -1.07], "In13": [-0.47, 1.85, -0.28], "In36": [1.66, 0.18, 1.6], "In39": [0.24, -1.5, -1.72], "O181": [2.07, -0.62, -0.49], "O107": [1.26, 2.09, -1.66], "O96": [-2.93, -1.08, 0.0], "O110": [-2.34, 2.08, -1.14], "Zn52": [-1.75, -0.98, 1.53], "O206": [-1.37, 2.19, 1.7], "O220": [0.57, 0.49, 3.29], "O222": [1.17, 2.45, 1.05], "O225": [1.37, -0.22, -3.06], "Zn49": [-3.53, 0.74, -0.48], "In37": [0.55, -3.19, 1.97], "O125": [-1.41, -2.44, -2.65], "Zn53": [-2.37, 1.43, -2.96], "O215": [-2.22, -0.3, 3.29], "In27": [3.32, -2.31, -0.15], "O231": [-0.45, 3.99, -0.92], "O61": [1.48, -2.76, -3.04], "Zn44": [-2.41, 4.13, -1.07], "O233": [2.06, 4.5, -1.39], "In14": [-1.72, -2.02, 4.51], "O207": [3.99, -3.16, -2.94]}}, "other_routes_in_r²SCAN": ["Its top lies 0.14 eV over the given one's."], "run_times": ["r²SCAN relaxation in our DFT code (260 atoms): 135 s on 16 vCPUs (AMD EPYC).", "r²SCAN single point with a search for lower states in our DFT code, 5 runs (259 to 261 atoms): 181 to 387 s each on 32 vCPUs (AMD EPYC, Intel Xeon).", "sketches of the reaction's routes from a model of springs: 3 s on 2 vCPUs (Intel Xeon).", "searches for saddles and their ends with a learned potential, and not DFT (261 atoms): 50 s on one shared H100.", "r²SCAN single point in our DFT code, 2 runs (261 atoms): 67 to 69 s each on 16 vCPUs (AMD EPYC).", "r²SCAN relaxation of a reaction's end in our DFT code, 5 runs (259 to 261 atoms): 136 to 355 s each on 16 vCPUs (AMD EPYC, Intel Xeon).", "r²SCAN elastic band in our DFT code, 2 runs (261 atoms): 897 to 1,479 s each on 32 vCPUs (AMD EPYC).", "HSE06 relaxation in our DFT code (260 atoms): 35 s on one H200.", "HSE06 single point with a search for lower states in our DFT code (260 atoms): 1,199 s on 32 vCPUs (AMD EPYC).", "HSE06 relaxation of a reaction's end in our DFT code, 3 runs (259 to 261 atoms): 24 to 28 s each on one H200.", "HSE06 elastic band in our DFT code (261 atoms): 249 s on one H200.", "HSE06 single point with a search for lower states in our DFT code, 4 runs (259 to 261 atoms): 59 to 69 s each on one H200.", "HISS single point with a search for lower states in our DFT code, 4 runs (259 to 261 atoms): 80 to 105 s each on one H200.", "HISS single point with a search for lower states in our DFT code (260 atoms): 1,479 s on 32 vCPUs (AMD EPYC).", "RPBE single point with a search for lower states in our DFT code, 5 runs (259 to 261 atoms): 109 to 144 s each on 32 vCPUs (AMD EPYC, Intel Xeon).", "r²SCAN+rVV10 single point with a search for lower states in our DFT code, 5 runs (259 to 261 atoms): 140 to 468 s each on 32 vCPUs (AMD EPYC, Intel Xeon).", "r²SCAN displacements of hydrogen in our DFT code, 3 runs (261 atoms): 519 to 1,008 s each on 16 vCPUs (AMD EPYC, Intel Xeon)."]}